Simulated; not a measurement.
{"formula": "Mn3Ir", "space_group": "Pm-3m", "property": "optical response and colour of a metal", "method": {"name": "r²SCAN", "program": "dft", "known_error": "In our tests on 21 metals, its reflectance near 633 nm missed the measured one by 4 percentage points in the median, but by 19 to 28 in copper, TiN and AuAl₂, and in an earlier test by 38 in VN."}, "notes": ["The spectrum is that of independent particles, without local fields or spin–orbit coupling. The free electrons' damping isn't calculated, but taken as 0.1 eV. The transitions between bands are smeared by 0.1 eV, and their lifetimes, which would smooth peaks and dips, are left out.", "A reflectance is a flat surface's at normal incidence, and the colour is that of its mirror reflection in daylight. They and ε are means over polarisations. The film is free-standing and has that mean ε, and the sunlight is AM1.5G. The sphere is far smaller than the wavelength, and a value for a range is a mean over photon energy.", "These are the figures of the magnetic order that is given, and can change much with that order. The plasma energy and colour can be far off if the moments are false. Its magnetic order, with its orbitals, has less symmetry than the structure, and so adds to any difference between polarisations. Domains, or warmth, would average that part out.", "The lowest plasmon is taken as the first energy at which ε₁ rises through zero with an ε₂ under 2, or under 5 if that zero is sharp. The strongest peak of energy loss can lie far higher. Over 8 eV ε₁ often grazes zero, so the plasmon can be many eV wide, and another zero could have counted. Its energy hasn't been tested against measurement.", "The remaining notes are on the crystal's structure and ground state.", "r²SCAN can give a metal moments that are too large, or that the real one lacks, and can choose the wrong order.", "r²SCAN's large moments on Mn made several metals' volumes over 5% too large in our tests."], "caution": "The crystal's structure or ground state is in some doubt; see the notes after the results.", "values": {"unscreened_plasma_energy_of_free_electrons_eV": 4.31, "polarisation_of_plasmon_and_onset": "in the direction in which the crystal conducts best", "lowest_plasmon_eV": 21.22, "interband_onset_eV": null, "reflectance_percent": {"450 nm": 60, "550 nm": 61, "633 nm": 59, "650 nm": 60}, "permittivity_at_633_nm": {"ε1": 4.3, "ε2": 33}, "interband_ε2": {"0.5 eV": 22, "0.75 eV": 24, "1 eV": 19, "1.25 eV": 26, "1.5 eV": 40, "2 eV": 33, "3 eV": 17, "5 eV": 9.5}, "colour_CIELAB": {"L*": 82, "a*": 0, "b*": 1, "C*": 1}, "sunlight_absorbed_by_an_opaque_piece_percent": 41, "daylight_through_a_10_nm_film_percent": 14, "width_of_hyperbolic_range_eV": null, "absorption_of_a_small_sphere_in_water_um2_per_um3": {"400 to 700 nm": 11, "700 to 1350 nm": 3.3}, "mean_interband_ε2_from_800_to_2500_nm": 26}, "structure": {"cell": {"a": 3.817}, "sites": [["Mn", "3c", 0, 0.5, 0.5], ["Ir", "1a", 0, 0, 0]], "relaxed_in": "r²SCAN", "starting_structure": "a calculated one from the Alexandria database"}, "ground_state": {"method": "r²SCAN", "program": "dft", "energy_above_hull_meV_per_atom": 0, "magnetic_order": "ferrimagnetic"}, "notes_on_the_results": {"notes": ["The free electrons' plasma energy is 4.31 eV (5.6 along c, 3.5 along b and 3.5 along a). The plasmon is given for light polarised in the direction in which the crystal conducts best. That polarisation's ε₁ first rises through zero at 1.04 eV, but with an ε₂ of 19 that is too damped to count as a plasmon. The lowest zero that is sharp, or has little loss, is the plasmon at 21.22 eV.", "Up to 8 eV, the mean ε₂ of the transitions between bands has a local peak of 40 at 1.6 eV. For light polarised in the direction in which the crystal conducts best, the ε₂ of the transitions between bands is already over 1 at 0.3 eV, the lowest energy that is looked at, so no onset is given. A clear window, in which it stays under 1 just above the plasmon, is looked for only where the plasmon lies under 5 eV.", "At 633 nm, depending on the polarisation, the reflectance runs from 58 to 60%, a contrast of 3 points by the unrounded values.", "The absorption of a small sphere of it in water has no strong, clear peak between 0.5 and 5 eV, but rises to 55 μm² per μm³ by 5 eV. The sphere's plasmon needs ε₁ near −3.5 and a small ε₂.", "From 3.25 eV to 3.89 eV, ε₁ is negative for one polarisation and positive for another, and that is the widest of several such stretches. But to count as hyperbolic it has to be larger in size than ε₂ in both, and no such range is 0.05 eV wide. Within that stretch it comes nearest at 3.76 eV, where ε is −3.7 + 14i along a and 0.96 + 14i along c.", "The order of its spins splits polarisations that the structure makes alike, so its contrast between polarisations and any hyperbolic range may owe something to that order, and aren't given as values.", "The remaining notes are on the crystal's structure and ground state.", "A non-collinear magnetic order, of which none was calculated, is likely to be lower.", "In its magnetic order, a distortion strains the crystal by up to 2.3%, which is averaged out in the structure that is given."]}, "run_times": {"this_property": ["r²SCAN single point with independent-particle optics (4 atoms, 3,718 k-points, 38 empty bands, spin-polarised): 25 min on 4 vCPUs (AMD EPYC)."]}}